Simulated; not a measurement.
{"formula": "Pb3P4O13", "space_group": "P-1", "property": "lattice thermal conductivity", "of": {"temperature_K": 300}, "method": {"name": "the phonons' Boltzmann equation with three-phonon, four-phonon and isotope scattering, and wave-like tunnelling between branches, on forces from r²SCAN", "program": "The DFT code, phono3py 4.13 and FourPhonon 1.3, with our own scripts for the force constants", "known_error": "In our test of r²SCAN near 300 K on 7 crystals with such strongly damped phonons, it was typically a factor of 1.4 from the measured value, and mostly too low."}, "notes": ["The conductivity is a mean over directions, for the perfect lattice as it is at 0 K, whether or not that survives to this temperature.", "The force constants were fitted to the forces in 142 randomly displaced supercells, with Born charges found by perturbation theory with r²SCAN.", "The strongest bonds set the cubic forces' share, which says little of a loosely held atom.", "The carriers' medians are weighted by the heat that each mode carries, and that of the free path needn't be the product of the other two. These medians follow whichever modes still carry the heat, so more scattering can raise them.", "Branches are counted from the lowest at each wavevector.", "The phonons' mesh has 125 wavevectors, and a listed mode's share of the heat is that of all its equivalent wavevectors together. The modes nearest Γ also stand for the longer waves that the mesh misses, so their shares, and those of the lowest frequencies, depend on the mesh. The four-phonon rates are sampled at random, so the lifetime and share of a mode that is scattered mostly that way can be far off.", "Tunnelling between branches is in the conductivity, and is left out of the shares of the heat and of the medians.", "An element's sites are numbered in the order in which the structure lists them.", "Wavevectors q are in the reciprocal axes of the conventional cell.", "The vibrations are calculated without spin–orbit coupling, which can shift them with such heavy atoms.", "The remaining notes are on the crystal's structure and ground state.", "The gap in r²SCAN is typically 20 to 30% too narrow, by our tests.", "With spin–orbit coupling a gap in r²SCAN is usually too narrow, so it needn't be nearer the real one than the gap without."], "caution": "Some of these results are doubtful; see the notes after them.", "values": {"conductivity_W_per_m_K": 0.83, "conductivity_by_axis_W_per_m_K": {"a": 0.74, "b": 0.83, "c": 0.87}, "principal_conductivities_W_per_m_K": [0.7, 0.8, 1.0], "isotopically_pure_conductivity_W_per_m_K": 0.83, "conductivity_in_100_nm_grains_W_per_m_K": 0.78, "conductivity_by_axis_within_one_100_nm_grain_W_per_m_K": {"a": 0.7, "b": 0.77, "c": 0.8}, "frequency_below_which_heat_is_carried_in_100_nm_grains_cm-1": {"50%": 34, "90%": 466}, "percent_of_heat_by_the_lowest_three_branches_in_100_nm_grains": 59, "lattice_thermal_diffusivity_mm2_per_s": 0.41, "isochoric_heat_capacity_MJ_per_m3_K": 2.03, "heat_carriers": {"median_free_path_nm": 8.7, "median_speed_km_per_s": 1.7, "median_lifetime_ps": 4.7, "percent_of_heat_capacity_that_carries_half_the_heat": 0.57}, "frequency_below_which_heat_is_carried_cm-1": {"50%": 30, "90%": 415}, "percent_of_heat_by_frequency_cm-1": {"0 to 100": 76, "100 to 200": 7, "200 to 300": 3, "300 to 400": 4, "400 to 500": 4, "500 to 600": 4, "over 600": 3}, "percent_of_heat_by_branch": {"1": 33, "2": 20, "3": 11, "4": 2, "5": 1, "6": 1, "7 to 120": 32}, "modes_that_carry_the_most_heat": [{"branch": 3, "at": "q = (0, 0, 1/5)", "equivalent_wavevectors": 2, "frequency_cm-1": 29, "speed_km_per_s": 3.9, "lifetime_ps": 8.9, "percent_of_heat": 5.1}, {"branch": 1, "at": "q = (0, 1/5, 0)", "equivalent_wavevectors": 2, "frequency_cm-1": 16, "speed_km_per_s": 2.2, "lifetime_ps": 18, "percent_of_heat": 4.6}, {"branch": 1, "at": "q = (0, 0, 1/5)", "equivalent_wavevectors": 2, "frequency_cm-1": 13, "speed_km_per_s": 2.2, "lifetime_ps": 22, "percent_of_heat": 3.9}, {"branch": 1, "at": "q = (1/5, 0, 0)", "equivalent_wavevectors": 2, "frequency_cm-1": 16, "speed_km_per_s": 1.7, "lifetime_ps": 20, "percent_of_heat": 3.2}, {"branch": 2, "at": "q = (0, 0, 1/5)", "equivalent_wavevectors": 2, "frequency_cm-1": 17, "speed_km_per_s": 2.5, "lifetime_ps": 13, "percent_of_heat": 3.1}, {"branch": 2, "at": "q = (0, 1/5, 0)", "equivalent_wavevectors": 2, "frequency_cm-1": 19, "speed_km_per_s": 2.4, "lifetime_ps": 11, "percent_of_heat": 3.1}, {"branch": 1, "at": "q = (1/5, 0, −1/5)", "equivalent_wavevectors": 2, "frequency_cm-1": 21, "speed_km_per_s": 2.1, "lifetime_ps": 10, "percent_of_heat": 2.2}, {"branch": 3, "at": "q = (0, 1/5, 0)", "equivalent_wavevectors": 2, "frequency_cm-1": 34, "speed_km_per_s": 3.0, "lifetime_ps": 4.7, "percent_of_heat": 2.2}], "heat_capacity_weighted_anharmonic_linewidth_percent_of_frequency": 5.7, "cubic_forces_at_classical_thermal_displacements_percent_of_harmonic": 13, "four_phonon_percent_of_heat_carrying_phonons_scattering": 20, "tunnelling_percent_of_conductivity": 47}, "structure": {"cell": {"a": 7.371, "b": 7.857, "c": 10.224, "alpha": 102.07, "beta": 104.26, "gamma": 94.49}, "sites": [["Pb", "2i", 0.1933, 0.2307, 0.1495], ["Pb", "2i", 0.2542, 0.0218, 0.7707], ["Pb", "2i", 0.2934, 0.7729, 0.384], ["P", "2i", 0.1377, 0.4594, 0.8622], ["P", "2i", 0.1673, 0.1968, 0.4908], ["P", "2i", 0.3142, 0.8055, 0.0326], ["P", "2i", 0.3617, 0.5351, 0.6636], ["O", "2i", 0.0386, 0.1754, 0.582], ["O", "2i", 0.0374, 0.4849, 0.2182], ["O", "2i", 0.0745, 0.1483, 0.3353], ["O", "2i", 0.1165, 0.2832, 0.8952], ["O", "2i", 0.1574, 0.8872, 0.9465], ["O", "2i", 0.2279, 0.5982, 0.0054], ["O", "2i", 0.2353, 0.4083, 0.5239], ["O", "2i", 0.3001, 0.4632, 0.7841], ["O", "2i", 0.321, 0.7167, 0.6583], ["O", "2i", 0.3467, 0.1112, 0.5291], ["O", "2i", 0.3448, 0.8792, 0.1875], ["O", "2i", 0.4349, 0.4938, 0.3155], ["O", "2i", 0.4934, 0.8103, 0.9877]], "relaxed_in": "r²SCAN", "starting_structure": "a measured one from the Crystallography Open Database"}, "ground_state": {"method": "r²SCAN", "program": "dft", "energy_above_hull_meV_per_atom": 0, "magnetic_order": "none"}, "notes_on_the_results": {"notes": ["The direction of the lowest principal value lies 36° from the normal to b and c.", "The conductivity would be 14% higher without four-phonon scattering, and unchanged in the relaxation-time approximation.", "Our own correction for the longest sound waves, which phono3py's mesh samples poorly, gives 10% of the conductivity.", "The grains' walls are taken to scatter every phonon. The conductivity in grains includes 0.39 W/(m K) of tunnelling, which was calculated again with the walls' scattering added to the modes' widths. The values by axis within one grain include tunnelling.", "Tunnelling isn't calculated again for the mean values without four-phonon scattering and with one isotope of each element, but is held at 0.39 W/(m K).", "By the fitted force constants, the lowest optical mode at Γ is 36 cm⁻¹, with 88% of its kinetic energy on Pb (33% on Pb1 and 31% on Pb2); and the lowest mode of the waves that double the cell, at q = (0, 0, 1/2), is 29 cm⁻¹, moving the atoms mostly along a, with 74% of its kinetic energy on Pb (36% on Pb1 and 28% on Pb2) and 17% on O. Under 40 cm⁻¹ the fit can be off by tens of cm⁻¹, and can hide a weak instability. A mode can be low because its atoms are heavy, so these shares needn't show which atom is held most loosely.", "At 300 K its phonons are strongly damped. Heat then also shifts their frequencies, which is left out, and can change the value by a third or more.", "A separate calculation of its harmonic spectrum, by frozen waves, found no imaginary mode at its own wavevectors.", "The remaining notes are on the crystal's structure and ground state.", "The ground state's band edges weren't searched for again with spin–orbit coupling, so its gap with that may be too wide."]}, "run_times": {"this_property": ["Drawing of randomly displaced supercells: 11 s on 4 vCPUs (Intel Xeon).", "r²SCAN single point, 146 runs: from 8 s (120 atoms, 4 k-points) to 88 s (200 atoms, 4 k-points) on 16 vCPUs, summing to 77 min.", "r²SCAN DFPT permittivity and Born charges with their ground state (40 atoms, 18 k-points, further k-points of its own for the field's response): 66 s on 16 vCPUs (Intel Xeon).", "phono3py and FourPhonon, phonon Boltzmann transport with three-phonon scattering and randomly sampled four-phonon processes, after a fit of force constants to given forces (40 atoms, 125 three-phonon q-points): 53 min on 16 vCPUs (Intel Xeon).", "Together these used 35 vCPU-hours."]}}